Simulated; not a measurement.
{"fragment": "N(CH3)2", "formula": "C2H6N", "covered_by": "Al*, 12 in the cell, or 11.9 a nm²", "face": "RhAl(110)", "about": "Part of a network of reactions for the thermal atomic layer deposition of RhAl on itself. The slab was cut from the crystal at rev-vdW-DF2's lattice (a = 2.990 Å), and is 6.4 Å thick, with its lowest 50% of atoms held and Al and Rh outermost. In rev-vdW-DF2 it had the lowest surface energy of 8 endings of 5 low-index faces that aren't polar, each in its smallest cell, at chemical potentials midway between those of the film's equilibria with its two neighbouring solids. In rev-vdW-DF2's tests of this slab with Cl, CO and an adatom, a finer k-mesh than the energies' moved an energy of adsorption by up to 0.04 eV (2.3%), a wider cell (where the site was the same) by 0.009 eV (0.5%), and more held layers by 0.06 eV (3.7%), where the percentages are of those energies' mean size.", "method": "Plane-wave PAW DFT in our DFT code. rev-vdW-DF2 made the structures and vibrations, from starts that learned potentials proposed, and r²SCAN+rVV10, optB88-vdW and RPBE are single points on those structures. optB88-vdW is close kin to rev-vdW-DF2, so their agreement shows little. RPBE has no dispersion, so it binds large fragments too weakly, to the slab and to each other. A star marks what is adsorbed. Energies are electronic, with no zero-point energy unless they say so. PET-MAD ran with D3 dispersion. The slab is Al32Rh32, with its lowest 32 atoms held, in a cell of 1.01 nm² by 25 Å, with a dipole correction. Its k-mesh is 2×2 shifted for structures and 3×3 for energies, which are extrapolated from a Gaussian smearing of 0.2 eV. Each energy had a search for lower electronic states. rev-vdW-DF2's also tested for a magnet, and the other methods have spin only where it found one. In a bond or a structure the slab's atoms are marked (s) and the layer's (l), and z is from the slab's highest atom under the layer alone. Atoms count as bonded within 1.22 times the sum of their covalent radii plus 0.1 Å, and hollows of different stacking aren't told apart. Wavenumbers are with the slab held still, so by the reduced mass the stretch of a bond to one of its atoms is too low, by up to about half where that atom is much the lighter. The layer is held still too, so the stretch of a heavy atom's bond to one of its light atoms can be several times too low. The layer serves as the surface. Its atoms stay near their places in the lowest arrangement found in which all touch the slab, and none of the slab's moves by over about 1.8 Å. Each energy is taken against that layer alone. Whatever the equation names is added to the whole layer. Whether such a layer would form, or last at a process's temperature, isn't tested here.", "the_layer_alone_in_rev-vdW-DF2": {"copies_by_their_bonds": {"Al to 2 Al and 2 Rh": 8, "Al to 2 Al": 4}, "contacts_of_bonding_length_between_copies": {"Al–Al": 20}}, "known_errors": ["Against 9 binding energies of H, O and small molecules on Ru, Rh and Ir, derived from measurements, the mean absolute error was 0.33 eV (29% of the mean size) in rev-vdW-DF2, 0.49 (43%) in r²SCAN+rVV10, 0.33 (29%) in optB88-vdW and 0.29 (25%) in RPBE. In rev-vdW-DF2, all of them were too strong. RPBE's error is mostly that of NH₃ and two alkanes, which it binds too weakly or not at all. In rev-vdW-DF2, 7 differences between them of over 0.2 eV (0.61 on average) were 25% off, and 100% had the right sign. So rev-vdW-DF2 missed our pass mark (0.2 eV and 25%, with differences under 50% off and 85% right in sign). Trends between faces are barely tested. No measured case had a halogen, a precursor or a large ligand, or was on Mo or a compound.", "That check is of clean faces. Among spectators only two values were checked, water's binding among O on Ru and CO's barrier to burning among O on Rh (with 0.44 of a layer, against the measured 0.5), and the mean absolute error was 0.18 eV (20% of the mean size) in rev-vdW-DF2, 0.33 (37%) in r²SCAN+rVV10, 0.18 (21%) in optB88-vdW and 0.27 (30%) in RPBE. These are too few for a pass.", "A lower arrangement may exist. A fragment that is no step's reactant has seldom had such a start.", "Of 161 random states and tops on covered faces, a search twice as long from another seed found one lower by over 0.1 eV for 29 (18%), by 1.12 eV at most, and only a higher one for 25. It found one for 1 of the 2 that had none.", "In 14 random cases with no spin in the narrower cells, VASP's r²SCAN+rVV10 gave the saddles' heights over their two ends within 0.008 eV of this program's on average (1.0% of their mean size), and 0.04 eV at worst."], "search": "The learned potential PET-MAD relaxed 112 starts, and then 64 changes to the lowest. Another learned potential relaxed the lowest again, with more starts. DFT relaxed 2 of the proposed structures.", "reaction": "2 CH4(g) + NH3(g) → N(CH3)2* + 2.5 H2(g)", "its_energy_eV": {"covered": {"rev-vdW-DF2": 0.38, "r²SCAN+rVV10": 0.44, "optB88-vdW": 0.31, "RPBE": 1.54, "range": "1.23 eV, 184% of their mean size (0.13 eV without RPBE)", "signs": "agree"}, "clean": {"rev-vdW-DF2": 1.35, "r²SCAN+rVV10": 1.49, "optB88-vdW": 1.28, "RPBE": 2.56}}, "rise_from_the_clean_face_eV": {"rev-vdW-DF2": -0.97, "r²SCAN+rVV10": -1.05, "optB88-vdW": -0.98, "RPBE": -1.02, "range": "0.08 eV, 8% of their mean size (0.08 eV without RPBE)", "signs": "agree"}, "in_rev-vdW-DF2": {"bonded": "N to 2 Al", "bonded_on_the_clean_face": "N to 1 Al and 1 Rh", "bonds_to_the_slab_Å": {"N5–Al(l)": [2.01, 2.01]}, "own_bonds_Å": {"C1–H2": 1.1, "C1–H3": 1.1, "C1–H4": 1.1, "C1–N5": 1.48, "N5–C6": 1.48, "C6–H7": 1.1, "C6–H8": 1.1, "C6–H9": 1.1}, "bader_charge_e": -0.91, "bader_charges_e": {"C1": 0.28, "H2": 0.0, "H3": 0.01, "H4": 0.0, "N5": -1.5, "C6": 0.28, "H7": 0.0, "H8": 0.0, "H9": 0.01}, "work_function_eV": {"the_layer_alone": 4.58, "with_it": 4.1}, "wavenumbers_cm-1": "104 166 192 232 244 266 290 427 470 881 1009 1071 1086 1132 1197 1383 1405 1410 1425 1426 1443 2897 2900 2958 2960 3008 3011", "structure_Å": "C1 0.00 0.00 4.33; H2 -0.52 -0.73 4.98; H3 -0.75 0.53 3.74; H4 0.52 0.73 4.97; N5 0.98 -0.69 3.46; C6 1.95 -1.38 4.34; H7 2.47 -0.64 4.98; H8 1.43 -2.11 4.98; H9 2.71 -1.91 3.74; Al(l) 1.80 0.47 2.04; Al(l) 0.16 -1.86 2.04"}, "run_times": ["a search for a fragment's layers with the learned potential PET-MAD (84 atoms): 952 s on 16 vCPUs (AMD EPYC).", "anneals by molecular dynamics, and relaxations with a learned potential, and not DFT (76 atoms): 121 s on one shared H100.", "relaxations with a learned potential, and not DFT, 2 runs (76 to 85 atoms): 1 to 7 s each on one shared H100.", "rev-vdW-DF2 relaxation of a slab in our DFT code, 6 runs (76 to 85 atoms): 30 to 117 s each on 16 vCPUs (AMD EPYC, Intel Xeon).", "rev-vdW-DF2 single point on a slab in our DFT code, with a search for lower electronic states, 4 runs (76 to 85 atoms): 47 to 539 s each on 16 vCPUs (AMD EPYC, Intel Xeon).", "a search for a fragment's poses with the learned potential PET-MAD (85 atoms): 281 s on 16 vCPUs (AMD EPYC).", "r²SCAN+rVV10 single point on a slab in our DFT code, with a search for lower electronic states, 2 runs (76 to 85 atoms): 81 to 300 s each on 16 vCPUs (AMD EPYC, Intel Xeon).", "optB88-vdW single point on a slab in our DFT code, with a search for lower electronic states, 2 runs (76 to 85 atoms): 59 to 60 s each on 16 vCPUs (AMD EPYC, Intel Xeon).", "RPBE single point on a slab in our DFT code, with a search for lower electronic states, 2 runs (76 to 85 atoms): 22 to 25 s each on 16 vCPUs (AMD EPYC).", "rev-vdW-DF2 force constants of an adsorbate by finite differences in our DFT code, 2 runs (85 atoms): 283 to 493 s each on 16 vCPUs (AMD EPYC, Intel Xeon)."]}